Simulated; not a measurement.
{"subject": "A step of wet etching: the Si–O bond of Si(CH₃)₃–OSiH₃, attacked in water by OH⁻ with N(CH₃)₄⁺, with 3 further water molecules", "context": "The cluster is a free molecule that stands for one site of a low-k organosilicate, with no lattice to hold it. The etchant is met in concentrated TMAH. Clusters and etchants are crossed systematically, so this needn't be a workable etch, and one step's rate isn't a film's etch rate.", "cluster_smiles": "C[Si:1](C)(C)[O:2][SiH3]", "etchant_smiles": "[OH-:3].C[N+](C)(C)C", "numbered_atoms": "1 is the centre, 2 leaves it, and 3 or an atom like it attacks. Protons on N, O, S and halogens are free to move, so the names are of the starting forms.", "total_charge": 0, "method": {"search": "A learned potential (OrbMol-v2), with a correction for the solvent that we fitted to DFT, searched at random for the complexes, intermediates and saddles, with protons passing directly or by way of the other molecules. It kept only paths on which the named etchant breaks the named bond, though a water may bind the centre too, and which leave the cluster's other bonds whole. So an attack by another of the molecules, on another bond or on a capping group may be faster. Most of that search ran on a quicker network that we taught to copy the potential, which then refined the lowest. All structures are closed shells, so no path by way of radicals, or of the solid's own electrons and holes, was searched.", "structures_and_vibrations": "B3LYP-D4 in PySCF, in a C-PCM continuum of water with SMD's radii (but at least 2 Å for metals), then converged the lowest candidates, followed each saddle downhill to both its ends by relaxations in short steps, and gave the vibrations, by differences of its forces. Its basis is def2-SVP on H to F, and def2-TZVP on heavier atoms without the main groups' f functions, with diffuse functions on N, chalcogens and halogens. Every structure, vibration and energy here is from DFT or beyond. ", "energies": "Final energies are single points by PySCF, in the def2-TZVPD basis with density fitting, in SMD's continuum of water at 25 °C, with SMD18's radii for Br and I and at least 2 Å for each metal. Elements past Kr have def2's scalar-relativistic core potentials, and there is no other relativity, no spin–orbit coupling and no counterpoise correction. The second continuum is C-PCM, with 1.2 times the van der Waals radii (1.32 Å for H, and at least 2.4 Å for metals) and no surface tensions. The values in a vacuum are on the same structures. There most ions with two or more negative charges don't bind their last electrons, which only the basis holds in. CCSD(T) is a composite estimate of its basis limit in a vacuum, with ωB97M-V's solvation energy added: Hartree–Fock in quadruple zeta, MP2's correlation extrapolated from triple and quadruple zeta (both by PySCF), and Psi4's DLPNO-CCSD(T) less its local MP2 in triple zeta, with its normal cut-offs, but for a tight one on pairs and looser ones on triples. The bases are jun-cc-pV(n+d)Z for H, B to F and Al to Cl, cc-pwCVnZ for the d block, and aug-cc-pwCVnZ less its highest diffuse shell for the heavier p block, with core potentials from Cu on. The d block's outer cores and the heavier p block's d shells are correlated, and other cores are frozen. On 14 small reactions of ours, the local approximation was 0.014 eV (0.6% of their mean size) from canonical CCSD(T) on average, and at most 0.04 eV (3%), and bound every complex a little too weakly.", "charges_and_bond_orders": "Charges, Wiberg's bond orders (both in intrinsic atomic orbitals) and frontier levels are ωB97M-V's in SMD. Atoms are numbered by their lines in that point's own structure, and angles are in degrees.", "free_energies": "A free energy adds to each method's energy the zero-point and thermal terms of a rigid rotor and harmonic oscillator, with Grimme's free-rotor entropy for soft modes, at 1 mol/L. Each state is the lowest arrangement that was found for it, with no symmetry number or entropy of conformers, so values are for one bond. Changes of conformer and of hydrogen bonds, the moves of protons away from an intermediate's centre or within the reactants' and products' complexes, and a metal's uptake of water are all taken to be fast.", "barriers_and_rates": "The barrier is the largest rise in free energy along the path, from the separate reactants, their complex, or any intermediate that is reached before that rise's top. B3LYP-D4, with estimated thermal terms, judges which minima off the path are so reached. But where such a minimum seemed deep enough to raise the barrier, and its way in lay within about 30 kJ/mol of that top, ωB97M-V at 25 °C settles it for all methods. Every method's barrier is along the path that is lowest by ωB97M-V, which needn't be its own lowest. Rates are Eyring's, with no tunnelling or recrossing. The continuum is that of pure water at 25 °C at every temperature, which is a rough stand-in for a hot or concentrated bath, and its own entropy is counted in the energy. Bringing molecules together costs a gas's entropy here, so a barrier from the separate reactants probably grows too fast with temperature, by roughly 15 kJ/mol in 100 K, and these rates give no reliable activation energy."}, "known_errors": "These calculations missed their check against measurements, in every method. On 31 measured rates of molecules in water, ωB97M-V's barriers are 13 kJ/mol (17%) off on average, which is over a hundredfold in rate. It orders 49 of 53 clearly different pairs of molecules' rates rightly, but its differences are about as far off as the measured ones are large. Against 19 etch rates of Si, Ge and their compounds, each taken as one site's barrier, it's 27 kJ/mol (30%) off, and orders only 16 of 21 clear pairs rightly, so it doesn't predict selectivities. Its 22 activation energies are 30 kJ/mol (51%) too low on average. No molecule tested an oxidation, fluoride's attack on Si, or any bond of Si or Ge but Si–O, and nothing tested HfO₂, ZrO₂, a low-k film or any III–V compound but AlN. For Si–O bonds, ωB97M-V's barriers are 13 kJ/mol (19%) too high on average for four methylsiloxanes with H₃O⁺ and OH⁻, but 30 (30%) too low against six etch rates of silica. Water's own path also runs in such a bath, so a barrier above water's doesn't mean that this etchant slows the step. In our own tests, three new searches in place of the one, with an earlier and less thorough way of following them up, moved 102 barriers by 4 kJ/mol (6%) on average, 13 of them by over 10, and by at most 26. Converging and vibrating the structures again in a triple-zeta basis on every atom moved 21 smaller cases' barriers by 1.2 kJ/mol (1.4%) on average, and by at most 4. The forces leave out the grid's response. Adding it, on a finer grid, moved 34 structures' free energies by 0.3 kJ/mol on average (0.4% of a typical barrier), and by at most 3.", "separate_reactants": {"about": "The zero of every level is the cluster alone at 1 mol/L, and the etchant together with its waters at 1 mol/L, each in the continuum. That leaves out the coming together of C₄H₁₂N⁺ and OH⁻ from a dilute bath, whose free energy is +6 kJ/mol by ωB97M-V at 1 mol/L, from three waters round each.", "cluster": {"centre": "Si2", "centre's_charge": 1.59, "centre's_neighbours": [{"atoms": "Si2–O5", "group": "O(Si), which leaves", "length_ang": 1.673, "bond_order": 0.7, "charge": -1.01, "hydrogen_bonds_accepted": 0}, {"atoms": "Si2–C1", "group": "CH₃", "length_ang": 1.865, "bond_order": 0.82, "charge": -0.92, "angle_from_the_leaving_atom": 108}, {"atoms": "Si2–C3", "group": "CH₃", "length_ang": 1.862, "bond_order": 0.84, "charge": -0.91, "angle_from_the_leaving_atom": 107}, {"atoms": "Si2–C4", "group": "CH₃", "length_ang": 1.865, "bond_order": 0.82, "charge": -0.92, "angle_from_the_leaving_atom": 108}], "highest_filled_eV": -10.222, "lowest_empty_eV": 1.002}, "etchant_with_its_waters": {"molecules": "C₄H₁₂N⁺ + OH⁻ + 3 H₂O", "highest_filled_eV": -9.823}}, "mechanism": "associative: the centre takes a new group, and the bond breaks afterwards", "lowest_path_found": [{"point": "the reactants' complex", "molecules": "Si₂C₃H₁₂O + C₄H₁₂N⁺ + OH⁻ + 3 H₂O", "free_energy_at_25_C_kJ_per_mol": {"ωB97M-V": 24.2, "PBE0-D3(BJ)": 23.5, "r²SCAN-D4": 25.8, "LC-ωPBE-D3(BJ)": 24.0, "ωB97M-V in C-PCM": 33.1}, "energy_without_thermal_terms_by_ωB97M-V_kJ_per_mol": -33.0, "centre": "Si2", "centre's_charge": 1.57, "centre's_neighbours": [{"atoms": "Si2–O5", "group": "O(Si), which leaves", "length_ang": 1.683, "bond_order": 0.69, "charge": -0.99, "hydrogen_bonds_accepted": 1}, {"atoms": "Si2–C1", "group": "CH₃", "length_ang": 1.864, "bond_order": 0.83, "charge": -0.9, "angle_from_the_leaving_atom": 108}, {"atoms": "Si2–C3", "group": "CH₃", "length_ang": 1.864, "bond_order": 0.83, "charge": -0.91, "angle_from_the_leaving_atom": 108}, {"atoms": "Si2–C4", "group": "CH₃", "length_ang": 1.86, "bond_order": 0.85, "charge": -0.9, "angle_from_the_leaving_atom": 107}], "imaginary_modes_counted_as_real_per_cm": ["17i"]}, {"point": "saddle 1", "what": "Between the two ends of its descents, Si2–O7 forms.", "unstable_mode_per_cm": "122i", "that_mode_mostly_changes": ["Si2–O7"], "free_energy_at_25_C_kJ_per_mol": {"ωB97M-V": 68.4, "PBE0-D3(BJ)": 74.0, "r²SCAN-D4": 71.5, "LC-ωPBE-D3(BJ)": 75.2, "ωB97M-V in C-PCM": 61.5}, "energy_without_thermal_terms_by_ωB97M-V_kJ_per_mol": 4.0, "centre": "Si2", "centre's_charge": 1.52, "centre's_neighbours": [{"atoms": "Si2–O5", "group": "O(Si), which leaves", "length_ang": 1.752, "bond_order": 0.57, "charge": -1.03, "hydrogen_bonds_accepted": 0}, {"atoms": "Si2–C1", "group": "CH₃", "length_ang": 1.884, "bond_order": 0.83, "charge": -0.88, "angle_from_the_leaving_atom": 99}, {"atoms": "Si2–C3", "group": "CH₃", "length_ang": 1.882, "bond_order": 0.83, "charge": -0.88, "angle_from_the_leaving_atom": 98}, {"atoms": "Si2–C4", "group": "CH₃", "length_ang": 1.88, "bond_order": 0.84, "charge": -0.87, "angle_from_the_leaving_atom": 96}, {"atoms": "Si2–O7", "group": "OH", "length_ang": 2.374, "bond_order": 0.2, "charge": -0.88, "hydrogen_bonds_accepted": 2, "angle_from_the_leaving_atom": 176}]}, {"point": "intermediate 1", "what": "an adduct", "molecules": "Si₂C₃H₁₃O₂⁻ + C₄H₁₂N⁺ + 3 H₂O", "free_energy_at_25_C_kJ_per_mol": {"ωB97M-V": 50.2, "PBE0-D3(BJ)": 59.8, "r²SCAN-D4": 58.6, "LC-ωPBE-D3(BJ)": 55.7, "ωB97M-V in C-PCM": 50.6}, "energy_without_thermal_terms_by_ωB97M-V_kJ_per_mol": -12.1, "centre": "Si2", "centre's_charge": 1.5, "centre's_neighbours": [{"atoms": "Si2–O5", "group": "O(Si), which leaves", "length_ang": 1.934, "bond_order": 0.4, "charge": -1.01, "hydrogen_bonds_accepted": 1}, {"atoms": "Si2–C1", "group": "CH₃", "length_ang": 1.894, "bond_order": 0.82, "charge": -0.87, "angle_from_the_leaving_atom": 88}, {"atoms": "Si2–C3", "group": "CH₃", "length_ang": 1.89, "bond_order": 0.82, "charge": -0.87, "angle_from_the_leaving_atom": 91}, {"atoms": "Si2–C4", "group": "CH₃", "length_ang": 1.897, "bond_order": 0.82, "charge": -0.88, "angle_from_the_leaving_atom": 90}, {"atoms": "Si2–O7", "group": "OH", "length_ang": 1.908, "bond_order": 0.44, "charge": -0.86, "hydrogen_bonds_accepted": 2, "angle_from_the_leaving_atom": 177}], "imaginary_modes_counted_as_real_per_cm": ["8i"]}, {"point": "saddle 2", "what": "Between the two ends of its descents, Si2–O5 breaks.", "unstable_mode_per_cm": "108i", "that_mode_mostly_changes": ["Si2–O5"], "free_energy_at_25_C_kJ_per_mol": {"ωB97M-V": 57.8, "PBE0-D3(BJ)": 66.8, "r²SCAN-D4": 65.8, "LC-ωPBE-D3(BJ)": 64.1, "ωB97M-V in C-PCM": 56.3}, "energy_without_thermal_terms_by_ωB97M-V_kJ_per_mol": -0.7, "centre": "Si2", "centre's_charge": 1.52, "centre's_neighbours": [{"atoms": "Si2–O5", "group": "O(Si), which leaves", "length_ang": 2.412, "bond_order": 0.18, "charge": -1.06, "hydrogen_bonds_accepted": 1}, {"atoms": "Si2–C1", "group": "CH₃", "length_ang": 1.88, "bond_order": 0.84, "charge": -0.88, "angle_from_the_leaving_atom": 83}, {"atoms": "Si2–C3", "group": "CH₃", "length_ang": 1.875, "bond_order": 0.84, "charge": -0.88, "angle_from_the_leaving_atom": 85}, {"atoms": "Si2–C4", "group": "CH₃", "length_ang": 1.877, "bond_order": 0.85, "charge": -0.87, "angle_from_the_leaving_atom": 81}, {"atoms": "Si2–O14", "group": "OH", "length_ang": 1.781, "bond_order": 0.56, "charge": -0.85, "hydrogen_bonds_accepted": 2, "angle_from_the_leaving_atom": 176}]}, {"point": "the products' complex", "molecules": "SiC₃H₁₀O + C₄H₁₂N⁺ + SiH₃O⁻ + 3 H₂O", "free_energy_at_25_C_kJ_per_mol": {"ωB97M-V": -6.3, "PBE0-D3(BJ)": -8.2, "r²SCAN-D4": -8.7, "LC-ωPBE-D3(BJ)": -3.9, "ωB97M-V in C-PCM": -6.9}, "energy_without_thermal_terms_by_ωB97M-V_kJ_per_mol": -71.3, "centre": "Si2", "centre's_charge": 1.58, "centre's_neighbours": [{"atoms": "Si2–O5", "group": "O(Si), which leaves", "length_ang": 3.743, "bond_order": 0, "charge": -1.04, "hydrogen_bonds_accepted": 3}, {"atoms": "Si2–C1", "group": "CH₃", "length_ang": 1.866, "bond_order": 0.83, "charge": -0.91}, {"atoms": "Si2–C3", "group": "CH₃", "length_ang": 1.87, "bond_order": 0.82, "charge": -0.91}, {"atoms": "Si2–C4", "group": "CH₃", "length_ang": 1.87, "bond_order": 0.81, "charge": -0.91}, {"atoms": "Si2–O7", "group": "OH", "length_ang": 1.664, "bond_order": 0.75, "charge": -0.9, "hydrogen_bonds_accepted": 1}]}], "barrier": {"at_25_C_kJ_per_mol": {"ωB97M-V": 68.4, "PBE0-D3(BJ)": 74.0, "r²SCAN-D4": 71.5, "LC-ωPBE-D3(BJ)": 75.2, "ωB97M-V in C-PCM": 61.5}, "range_over_the_methods_kJ_per_mol": 13.7, "that_range_as_percent_of_ωB97M-V's_barrier": 20, "by_ωB97M-V_it_runs": "from the separate reactants to saddle 1", "its_parts_by_ωB97M-V_kJ_per_mol": {"energy_in_a_vacuum": -26.3, "the_continuum": 30.2, "zero_point_energy": 9.4, "thermal_enthalpy": -1.2, "minus_T_times_entropy": 56.3}, "the_same_rise_by_the_structures'_B3LYP-D4_kJ_per_mol": 79.4}, "rates": [{"celsius": 25, "barrier_by_ωB97M-V_kJ_per_mol": 68.4, "log10_of_the_rate_per_second_with_1_mol_per_L_of_etchant_with_its_parts_together": {"ωB97M-V": 0.8, "PBE0-D3(BJ)": -0.2, "r²SCAN-D4": 0.3, "LC-ωPBE-D3(BJ)": -0.4, "ωB97M-V in C-PCM": 2.0}}, {"celsius": 80, "barrier_by_ωB97M-V_kJ_per_mol": 79.2, "log10_of_the_rate_per_second_with_1_mol_per_L_of_etchant_with_its_parts_together": {"ωB97M-V": 1.2, "PBE0-D3(BJ)": 0.3, "r²SCAN-D4": 0.7, "LC-ωPBE-D3(BJ)": 0.1, "ωB97M-V in C-PCM": 2.2}}], "net_reaction": {"about": "That bond's reaction with the neutral reagent, between separate molecules in the continuum with no explicit water, each at 1 mol/L but for water, which is pure. Against eight measured equilibria, ωB97M-V's net reactions are 28 kJ/mol (109%) too favourable for the four in which HF replaces a borate's OH, and 6 (47%) off on average for the rest.", "smiles": "C[Si](C)(C)O[SiH3] + O >> C[Si](C)(C)O + O[SiH3]", "free_energy_at_25_C_kJ_per_mol": {"ωB97M-V": 7.7, "PBE0-D3(BJ)": 8.8, "r²SCAN-D4": 7.4, "LC-ωPBE-D3(BJ)": 10.3, "CCSD(T)": 9.7, "ωB97M-V in C-PCM": 8.1}, "energy_without_thermal_terms_by_ωB97M-V_kJ_per_mol": 21.9}, "starts_in_the_search": 9331, "series": ["Si–OSiH₃, with OH or CH₃ on the centre, in which what changes is the number of CH₃ groups on the centre", "Si–OSiH₃, with F or CH₃ on the centre, in which what changes is the number of CH₃ groups on the centre", "Si–OSiH₃, with OSiH₃ or CH₃ on the centre, in which what changes is the number of CH₃ groups on the centre", "Si(CH₃)₂R–OSiH₃, in which what changes is the group R on the centre", "Si(CH₃)₃–OSiH₃ with each etchant"], "structures_ang": {"the separate cluster": ["C 0.764 1.252 1.228", "Si 0.421 -0.185 0.090", "C 1.201 -1.754 0.718", "C 0.972 0.202 -1.650", "O -1.230 -0.450 0.065", "Si -2.669 0.259 -0.264", "H 1.847 1.455 1.278", "H 0.409 1.042 2.251", "H 0.264 2.168 0.873", "H 2.298 -1.651 0.758", "H 0.963 -2.605 0.058", "H 0.844 -1.995 1.733", "H 0.472 1.108 -2.032", "H 0.740 -0.631 -2.334", "H 2.061 0.376 -1.682", "H -2.909 1.408 0.646", "H -3.740 -0.747 -0.069", "H -2.708 0.747 -1.667"], "the reactants' complex": ["C 2.631 -1.838 0.550", "Si 2.940 -0.353 -0.533", "C 4.699 0.241 -0.362", "C 2.502 -0.708 -2.306", "O 1.924 0.889 -0.025", "Si 1.770 1.872 1.286", "O -2.589 2.777 1.302", "C -1.014 -0.833 1.980", "N -1.784 -1.337 0.797", "C -1.260 -0.694 -0.451", "C -1.629 -2.824 0.696", "C -3.234 -0.994 0.963", "O 0.277 1.989 -2.202", "O -3.877 1.176 -2.179", "O -2.047 2.790 -1.247", "H 3.310 -2.661 0.273", "H 1.596 -2.199 0.442", "H 2.801 -1.599 1.613", "H 5.402 -0.539 -0.699", "H 4.874 1.145 -0.968", "H 4.938 0.480 0.688", "H 2.668 0.174 -2.945", "H 1.448 -1.011 -2.402", "H 3.130 -1.530 -2.689", "H 1.898 1.091 2.542", "H 0.434 2.506 1.230", "H 2.817 2.925 1.267", "H -1.771 2.502 1.740", "H 0.042 -1.090 1.843", "H -1.410 -1.311 2.883", "H -1.140 0.254 2.038", "H -1.848 -1.056 -1.302", "H -0.208 -0.969 -0.568", "H -1.360 0.392 -0.354", "H -2.021 -3.279 1.613", "H -2.193 -3.174 -0.176", "H -0.563 -3.054 0.581", "H -3.603 -1.472 1.878", "H -3.327 0.095 1.035", "H -3.781 -1.367 0.089", "H 0.771 1.581 -1.469", "H -0.602 2.296 -1.807", "H -3.166 1.809 -1.815", "H -3.884 0.431 -1.561", "H -2.356 2.790 0.309", "H -2.206 3.686 -1.577"], "saddle 1": ["C -0.180 -1.895 -0.799", "Si 1.269 -1.111 0.116", "C 2.827 -2.156 0.257", "C 0.965 0.204 1.426", "O 1.827 -0.015 -1.131", "Si 2.380 0.009 -2.653", "O 0.416 -2.464 1.870", "C -2.529 3.446 -1.954", "N -1.701 2.249 -1.598", "C -1.605 1.337 -2.784", "C -2.343 1.519 -0.457", "C -0.325 2.692 -1.198", "O 1.958 -2.358 3.904", "O -0.173 -0.969 5.108", "O -1.746 -1.497 2.835", "H -1.137 -1.590 -0.348", "H -0.132 -2.994 -0.748", "H -0.198 -1.604 -1.861", "H 3.633 -1.557 0.715", "H 2.703 -3.071 0.851", "H 3.176 -2.443 -0.750", "H -0.110 0.430 1.502", "H 1.304 -0.120 2.419", "H 1.486 1.138 1.164", "H 1.666 -0.959 -3.534", "H 2.196 1.368 -3.229", "H 3.832 -0.320 -2.721", "H 0.321 -3.362 1.523", "H -2.582 4.105 -1.079", "H -2.051 3.963 -2.793", "H -3.532 3.104 -2.236", "H -2.619 1.037 -3.075", "H -1.117 1.880 -3.601", "H -1.015 0.459 -2.500", "H -2.406 2.200 0.400", "H -1.726 0.650 -0.208", "H -3.345 1.201 -0.767", "H 0.276 1.805 -0.972", "H 0.115 3.247 -2.035", "H -0.411 3.336 -0.315", "H 2.702 -1.791 3.656", "H 1.374 -2.426 3.053", "H 0.641 -1.415 4.780", "H -0.811 -1.108 4.371", "H -0.910 -1.929 2.405", "H -2.360 -2.228 2.994"], "intermediate 1": ["C 0.151 -3.370 0.414", "Si -0.336 -1.804 -0.531", "C -1.730 -0.703 0.113", "C 0.551 -1.266 -2.119", "O 0.972 -0.847 0.525", "Si 2.584 -0.734 0.424", "O -1.589 -2.845 -1.523", "C 0.269 4.753 -0.039", "N 0.338 3.355 0.497", "C -0.852 3.099 1.372", "C 1.591 3.190 1.302", "C 0.343 2.382 -0.645", "O -3.487 -3.979 -0.032", "O 0.123 -0.338 3.020", "O -0.353 -4.771 -2.906", "H 1.216 -3.600 0.245", "H 0.037 -3.196 1.497", "H -0.437 -4.260 0.145", "H -2.392 -1.294 0.770", "H -1.386 0.174 0.675", "H -2.353 -0.351 -0.727", "H 0.885 -0.218 -2.061", "H 1.453 -1.885 -2.274", "H -0.074 -1.379 -3.018", "H 3.161 -0.426 1.765", "H 3.231 -1.989 -0.057", "H 3.033 0.353 -0.494", "H -2.046 -2.308 -2.186", "H -0.647 4.853 -0.633", "H 1.151 4.928 -0.667", "H 0.256 5.451 0.806", "H -0.841 3.824 2.194", "H -0.782 2.077 1.763", "H -1.760 3.216 0.769", "H 2.453 3.351 0.644", "H 1.609 2.174 1.714", "H 1.583 3.927 2.113", "H 0.424 1.367 -0.241", "H 1.203 2.607 -1.286", "H -0.592 2.498 -1.205", "H -2.773 -3.543 -0.584", "H -3.597 -3.387 0.726", "H -0.775 0.010 2.930", "H 0.409 -0.526 2.083", "H -0.808 -4.046 -2.387", "H 0.584 -4.528 -2.894"], "saddle 2": ["C 1.401 -0.433 -2.016", "Si -0.453 -0.705 -1.872", "C -1.051 -1.550 -0.308", "C -1.646 0.389 -2.822", "O -0.342 1.275 -0.498", "Si 0.486 2.608 -0.810", "O -2.612 1.432 0.749", "C 1.097 1.956 3.201", "N 1.169 0.459 3.217", "C 1.722 -0.030 1.910", "C 2.058 0.013 4.337", "C -0.207 -0.100 3.418", "O -3.151 -3.065 -3.229", "O -0.611 -2.098 -2.970", "O -0.034 -1.554 -5.587", "H 1.618 0.396 -2.710", "H 1.900 -1.333 -2.411", "H 1.855 -0.183 -1.047", "H -2.120 -1.802 -0.413", "H -0.922 -0.951 0.600", "H -0.506 -2.501 -0.178", "H -1.139 1.293 -3.192", "H -2.469 0.721 -2.171", "H -2.079 -0.142 -3.684", "H -0.109 3.820 -0.154", "H 0.576 2.948 -2.268", "H 1.908 2.563 -0.334", "H -2.903 0.515 0.846", "H 2.106 2.351 3.035", "H 0.706 2.296 4.166", "H 0.428 2.263 2.389", "H 1.748 -1.126 1.935", "H 2.734 0.373 1.792", "H 1.070 0.322 1.102", "H 1.637 0.375 5.283", "H 2.102 -1.082 4.332", "H 3.057 0.436 4.177", "H -0.846 0.246 2.598", "H -0.591 0.258 4.381", "H -0.142 -1.195 3.414", "H -2.231 -2.712 -3.127", "H -3.589 -2.840 -2.395", "H -1.726 1.367 0.257", "H -0.049 -2.851 -2.730", "H 0.392 -0.685 -5.577", "H -0.241 -1.739 -4.636"], "the products' complex": ["C -1.705 3.059 0.619", "Si -0.115 2.451 -0.146", "C 0.475 3.610 -1.490", "C 1.216 2.272 1.155", "O 1.151 -0.344 -2.291", "Si 2.562 -0.943 -1.795", "O -0.479 0.965 -0.801", "C 1.095 -1.512 2.089", "N -0.299 -2.031 1.899", "C -0.442 -2.562 0.504", "C -1.279 -0.916 2.113", "C -0.565 -3.128 2.883", "O -1.001 -1.822 -2.976", "O 0.994 1.328 -4.342", "O -2.767 -0.362 -1.217", "H -1.559 4.040 1.102", "H -2.066 2.354 1.386", "H -2.496 3.169 -0.142", "H 0.658 4.619 -1.086", "H -0.270 3.696 -2.298", "H 1.420 3.249 -1.932", "H 0.881 1.627 1.982", "H 2.129 1.827 0.726", "H 1.483 3.257 1.574", "H 3.637 -0.802 -2.827", "H 3.077 -0.268 -0.563", "H 2.490 -2.401 -1.466", "H 0.210 0.463 -1.358", "H 1.268 -0.707 1.368", "H 1.798 -2.336 1.921", "H 1.188 -1.131 3.113", "H 0.270 -3.385 0.371", "H -1.470 -2.916 0.370", "H -0.225 -1.752 -0.200", "H -1.154 -0.535 3.134", "H -2.291 -1.313 1.973", "H -1.074 -0.131 1.379", "H 0.163 -3.931 2.715", "H -0.459 -2.721 3.896", "H -1.585 -3.498 2.724", "H -0.178 -1.316 -2.738", "H -1.691 -1.416 -2.413", "H 1.071 0.701 -3.563", "H 0.838 2.194 -3.939", "H -2.943 -0.879 -0.418", "H -1.961 0.177 -0.997"]}, "run_times": ["search by a learned potential (OrbMol-v2) plus a model of solvation (46 atoms): 1,411 s on 32 vCPUs (Intel Xeon).", "convergence of saddles, with the descents to their ends, by B3LYP-D4 in C-PCM water, in PySCF, 3 runs (46 atoms): 1,612 to 2,100 s each on 16 vCPUs (AMD EPYC, Intel Xeon).", "relaxation of the lowest candidates by B3LYP-D4 in C-PCM water, in PySCF, 4 runs (46 atoms): 305 to 1,311 s each on 16 vCPUs (AMD EPYC).", "vibrations by B3LYP-D4 in C-PCM water, in PySCF, 10 runs (46 atoms): 948 to 1,471 s each on 32 vCPUs (AMD EPYC, Intel Xeon).", "def2-TZVPD single points in PySCF, in four functionals in SMD water, and in ωB97M-V also in C-PCM and a vacuum, 7 runs (46 atoms): 1,755 to 2,069 s each on 8 vCPUs (AMD EPYC, Intel Xeon).", "search by a learned potential (OrbMol-v2) plus a model of solvation, 3 runs (15 to 28 atoms): 20 to 2,044 s each on 16 vCPUs (AMD EPYC, Intel Xeon).", "relaxation of the lowest candidates by B3LYP-D4 in C-PCM water, in PySCF, 4 runs (3 to 18 atoms): 17 to 288 s each on 4 vCPUs (AMD EPYC).", "vibrations by B3LYP-D4 in C-PCM water, in PySCF, 2 runs (18 to 28 atoms): 165 to 659 s each on 16 vCPUs (AMD EPYC).", "relaxation of the lowest candidates by B3LYP-D4 in C-PCM water, in PySCF (28 atoms): 419 s on 8 vCPUs (AMD EPYC).", "search by a learned potential (OrbMol-v2) plus a model of solvation, 2 runs (3 to 6 atoms): 10 to 18 s each on 4 vCPUs (AMD EPYC).", "vibrations by B3LYP-D4 in C-PCM water, in PySCF, 3 runs (3 to 15 atoms): 7 to 264 s each on 4 vCPUs (AMD EPYC).", "def2-TZVPD single points in PySCF, in four functionals in SMD water, and in ωB97M-V also in C-PCM and a vacuum, 5 runs (3 to 28 atoms): 18 to 758 s each on 4 vCPUs (AMD EPYC)."]}